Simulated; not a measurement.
{"formula": "CaInF5", "space_group": "Immm", "property": "orbital make-up of the electronic states", "method": {"name": "r²SCAN, with Löwdin's projections of the states", "program": "our DFT code", "known_error": "In our tests on 61 crystals, our DFT code and VASP agreed within 0.05 eV on a centre and 1 point on a share nine times in ten, but another choice of orbitals often changes a share by 10 to 60% of itself, and typically moves a centre by 0.1 eV, or by 0.3 for an early metal's d and 0.7 for a metal's p."}, "notes": ["Our DFT code projects the states on free atoms' orbitals, made orthogonal by Löwdin's method, and our own script averages over energy, so counts and shares are approximate.", "A shell's centre is the mean energy of the middle 80% of its filled states, over all its element's atoms, and its marks are the means around their 10% and 90% points. Its count includes its share of the bonds, so a formally empty shell has one too.", "What a shell has below the lowest energy that is counted, as in the 2s bands of N, O and F, is left out, so its count can be short.", "Energies are from the valence-band top, and states are counted down to −12 eV, or −17 for In 5s. A shell may have gaps between its marks, so its centre is a mean and needn't be a level. Weight in a distant band can pull a mark far out, and the centre too.", "The shares of the highest filled and the lowest empty state are means over any states that are degenerate with them. Those within 0.3 eV can differ, since a flatter band nearby can outweigh that state.", "The empty d shell of Ca is projected on for the shares, and not for the counts.", "The d shell of Ca is wide enough to take in part of the neighbours' states, so its weight in the filled states can be too high.", "These states are calculated without spin–orbit coupling, which would split In 5p.", "The remaining notes are on the crystal's structure and ground state.", "The gap of a halide in r²SCAN is typically 25 to 35% too narrow, by our tests."], "caution": "Some of these results are doubtful; see the notes after them.", "structure": {"cell": {"a": 4.086, "b": 6.771, "c": 8.443}, "sites": [["Ca", "2a", 0, 0, 0], ["In", "2c", 0.5, 0.5, 0], ["F", "2d", 0.5, 0, 0.5], ["F", "4h", 0, 0.3082, 0.5], ["F", "4i", 0, 0, 0.2575]], "relaxed_in": "r²SCAN", "starting_structure": "a calculated one from the Alexandria database"}, "values": {"filled_shells": {"In 5s": {"electrons_per_atom": 0.4, "centre_eV": -4.08, "lower_mark_eV": -4.6, "upper_mark_eV": -2.3}, "In 5p": {"electrons_per_atom": 0.5, "centre_eV": -2.2, "lower_mark_eV": -3.7, "upper_mark_eV": -1.0}, "F 2p": {"electrons_per_atom": 5.7, "centre_eV": -1.1, "lower_mark_eV": -2.9, "upper_mark_eV": -0.2}}, "shares_within_0.3_eV_of_the_valence_band_top_percent": {"F 2p": 98, "Ca 3d": 1, "the rest": 2}, "shares_within_0.3_eV_of_the_conduction_band_bottom_percent": {"In 5s": 40, "F 2p": 9, "In 5p": 1, "Ca 3d": 1, "the rest": 49}, "shares_of_the_highest_filled_state_percent": {"F 2p": 94, "the rest": 6}, "shares_of_the_lowest_empty_state_percent": {"In 5s": 39, "F 2p": 8, "the rest": 53}}, "ground_state": {"method": "r²SCAN", "program": "our DFT code", "energy_above_hull_meV_per_atom": 65, "magnetic_order": "none"}, "notes_on_the_results": {"notes": ["The rest of the states lies in shells that aren't named, such as most elements' outer s, or in no orbital, as between the atoms. At the conduction-band bottom it is so large that the named shells are a poor description. Most metals' empty p shells aren't projected on, so their neighbours' counts and shares take in part of that weight.", "The remaining notes are on the crystal's structure and ground state.", "Another structure of this formula, one built by analogy in space group P2_1/c, lies 33 meV per atom below the crystal."]}, "run_times": {"this_property": ["Our DFT code, r²SCAN single point with density of states, 2 runs (7 atoms, 7×7×7 k-mesh, 16×16×16 k-mesh for the density of states): 15 s each on 16 vCPUs (AMD EPYC).", "Of these, the runs added for the analysis of the shells (methods run: r²SCAN) used 4.0 vCPU-minutes.", "Of these, the runs added for the analysis of the band edges (methods run: r²SCAN) used 4.0 vCPU-minutes.", "A calculation may also rest on runs that weren't added for it."]}}